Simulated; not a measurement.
{"formula": "ScN", "space_group": "Fm-3m", "property": "relaxed structure and ground state", "method": {"name": "optB86b-vdW", "program": "VASP 6.6.1", "in_general": "The crystal is relaxed with density functional theory in VASP, a plane-wave PAW code, using optB86b-vdW, a nonlocal van der Waals functional, with spin. DFT starts from a learned potential's guess (PET-MAD or PET-OMat) where that lies near the starting structure, and from the starting structure too where the guess goes far. A few collinear magnetic orders are tried wherever a moment survives, and the relaxation keeps the starting symmetry unless such an order lowers it. All this is at 0 K, for perfectly ordered crystals, without zero-point energy, spin–orbit coupling or a Hubbard U. VASP gives the energies, forces and stresses, and our own optimiser moves the atoms and the cell, with the stress corrected for the finite cutoff."}, "values": {"volume_Å3_per_atom": 11.29, "density_g_per_cm3": 4.34, "formation_energy_eV_per_atom": -2.157, "band_gap_eV": 0.0, "magnetic_order": "none"}, "structure": {"cell": {"a": 4.487}, "sites": [["Sc", "4a", 0, 0, 0], ["N", "4b", 0.5, 0.5, 0.5]], "relaxed_in": "optB86b-vdW", "starting_structure": "a measured one from the Crystallography Open Database", "before_relaxation": {"space_group": "Fm-3m", "cell": {"a": 4.5}, "sites": [["Sc", "4a", 0, 0, 0], ["N", "4b", 0.5, 0.5, 0.5]]}}, "measured": ["Measured at an unlisted temperature: a = 4.500 Å (Schuster and Bauer, Journal of the Less-Common Metals 109, 345, 1985; COD 1539297). The relaxed volume is 0.9% smaller."], "notes_on_the_results": {"notes": ["Relaxed ScN: space group Fm-3m, 2 atoms in the primitive cell, 11.29 Å³ per atom, 4.34 g/cm³", "Neighbours: Sc has 6 N at 2.24 Å and 12 Sc at 3.17 Å [ScN₆ octahedron]. N has 6 Sc at 2.24 Å.", "Formation energy: −2.157 eV per atom, from hcp Sc (space group P6_3/mmc) and N₂ molecules.", "Magnetism: no moments. No lower state came from starting with parallel spins.", "Band gap (optB86b-vdW): none, as the valence and conduction bands overlap, by at least 0.04 eV. The density of states at the Fermi level, averaged over about 0.1 eV, is under 0.02 per eV per atom."]}, "run_times": {"this_calculation": ["VASP, optB86b-vdW single point, 3 runs (2 atoms, light settings): from 17 s (12×12×12 k-mesh) to 25 s (6×6×6 k-mesh, spin-polarised) on 16 vCPUs (AMD EPYC), summing to 61 s.", "The learned potential PET-OMat, finite-difference Hessian to precondition DFT's relaxation, 2 runs (2 atoms): 8 s each on 4 vCPUs (Intel Xeon).", "VASP, optB86b-vdW relaxation, 2 runs (2 atoms, 3 steps): 34 s (2,000 k-points) and 44 s (17×17×17 k-mesh) on 16 vCPUs (AMD EPYC).", "VASP, optB86b-vdW single point with band energies (2 atoms, 12×12×12 k-mesh, bands at 693 k-points): 46 s on 16 vCPUs (Intel Xeon).", "Together these used 50 vCPU-minutes."]}}